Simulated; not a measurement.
{"formula": "K4Re2OCl10", "space_group": "I4/mmm", "property": "dielectric response", "method": {"name": "r²SCAN+rVV10 finite displacements for the vibrations and the Born charges, by forces and Berry phases, and HSE06 perturbation theory for the electronic permittivity, at 0 K, in its magnetic order and averaged over that order's domains", "program": "dft", "known_error": "In our tests of this method on magnetic insulators in which HSE06 gave a value, most of them with a U, the electronic permittivity was typically 5% from the measured one (12 crystals, whose mean errors reached 10%), and the static one typically 7% (15, many measured at room temperature, whose mean errors reached 21%), but no tested crystal had a moment on a 4d or 5d metal."}, "notes": ["The indices and the reflectance, at normal incidence, hold well below the gap and above the vibrations, and the polarisability is by Clausius and Mossotti's relation. A single permittivity is a mean over directions, and the single index and the reflectance follow from the mean electronic permittivity. The principal indices are listed lowest first, and the birefringence is their spread.", "Tensors have x along a and y in the plane of a and b, and a Born tensor is that of the atom at its site's listed position, with a row for each direction of the field. An element's sites are numbered in the structure's order.", "The listed frequencies are harmonic, at Γ and transverse, with each degenerate set given once. Stability away from Γ wasn't calculated.", "The values leave out spin–orbit coupling.", "The remaining notes are on the crystal's structure and ground state.", "Without a U, the gap in r²SCAN+rVV10 of a compound with moments on an open d shell can be several times too narrow.", "With spin–orbit coupling a gap in r²SCAN+rVV10 is usually too narrow, so it needn't be nearer the real one than the gap without.", "The magnetic orders were compared without spin–orbit coupling, which is strong on Re, and can change which is lowest.", "r²SCAN+rVV10 can choose the wrong magnetic order, or give one to a crystal that really has none."], "caution": "Some of these results are doubtful; see the notes after them.", "values": {"static_permittivity": 6.74, "electronic_permittivity": 3.18, "ionic_permittivity": 3.56, "refractive_index": 1.78, "principal_refractive_indices": [1.721, 1.721, 1.903], "birefringence": 0.182, "reflectance_below_the_gap": 0.079, "electronic_polarisability_Å3_per_formula_unit": 42.8, "static_permittivity_tensor": [[6.85, 0, 0], [0, 6.85, 0], [0, 0, 6.51]], "electronic_permittivity_tensor": [[2.96, 0, 0], [0, 2.96, 0], [0, 0, 3.62]], "born_charges_e": [{"site": "K1", "mean": 1.04, "tensor": [[0.7, 0, 0], [0, 1.57, 0], [0, 0, 0.86]]}, {"site": "K2", "mean": 1.33, "tensor": [[1.24, 0, 0], [0, 1.24, 0], [0, 0, 1.51]]}, {"site": "Re", "mean": 2.8, "tensor": [[2.95, 0, 0], [0, 2.95, 0], [0, 0, 2.51]]}, {"site": "O", "mean": -0.74, "tensor": [[-0.52, 0, 0], [0, -0.52, 0], [0, 0, -1.17]]}, {"site": "Cl1", "mean": -1.15, "tensor": [[-0.6, 0, 0], [0, -0.6, 0], [0, 0, -2.26]]}, {"site": "Cl2", "mean": -0.91, "tensor": [[-1.12, -0.47, 0], [-0.47, -1.12, 0], [-0.21, -0.21, -0.51]]}], "infrared_active_frequencies_cm-1": [58, 69, 87, 95, 123, 138, 163, 180, 181, 294, 303, 323, 380, 872], "permittivity_that_each_adds": [1.38, 0.23, 0.7, 0.19, 0.18, 0.0, 0.2, 0.13, 0.11, 0.12, 0.27, 0.03, 0.02, 0.0], "other_optical_frequencies_cm-1": [45, 69, 75, 78, 78, 91, 115, 135, 138, 148, 156, 174, 186, 194, 216, 282, 285, 292, 296, 341], "highest_polar_longitudinal_frequency_cm-1": 874}, "structure": {"cell": {"a": 6.945, "c": 17.648}, "sites": [["K", "4c", 0, 0.5, 0], ["K", "4d", 0, 0.5, 0.25], ["Re", "4e", 0, 0, 0.1063], ["O", "2a", 0, 0, 0], ["Cl", "4e", 0, 0, 0.2422], ["Cl", "16m", 0.2424, 0.2424, 0.112]], "relaxed_in": "r²SCAN+rVV10", "starting_structure": "a calculated one from the Materials Project"}, "ground_state": {"method": "r²SCAN+rVV10", "program": "dft", "energy_above_hull_meV_per_atom": 16, "magnetic_order": "antiferromagnetic"}, "notes_on_the_results": {"notes": ["Perturbation theory here doesn't take r²SCAN with spin, so the electronic permittivity is HSE06's, on the same structure. The field's k-mesh was a little too coarse. So HSE06's response is corrected by half of the change that PBEsol+U shows from that mesh to a converged one, since HSE06's electronic permittivity changed by about that share in our tests. Uncorrected, the mean electronic permittivity is 3.16.", "Of the 3.56 that the ions add to the mean permittivity, 1.38 comes from the vibration at 58 cm⁻¹ (kinetic energy 82% K and 12% Cl) and 0.70 from that at 87 cm⁻¹ (85% K and 12% Re). The polar vibrations' mean frequency, weighted by what each adds and taken over inverse squares, is 77 cm⁻¹.", "The lowest optical vibration's kinetic energy is 70% Cl and 30% Re, and the highest one's 97% O.", "The structure's symmetry forbids piezoelectricity.", "For comparison, the crystal was relaxed again and calculated wholly in PBEsol, with a U of 2.5 eV on Re, without dispersion forces. Its volume there is 2.3% larger. Its gap on the k-mesh is then 1.96 eV. That gives a mean electronic permittivity of 3.38 and a static one of 10.2, with the lowest vibration at 35 cm⁻¹. That relaxation, and any run in PBEsol with phonons or Berry phases, count in this record's times, but not in its values.", "The remaining notes are on the crystal's structure and ground state.", "The ground state's band edges weren't searched for again with spin–orbit coupling, so its gap with that may be too wide."]}, "run_times": {"this_property": ["r²SCAN+rVV10 finite-difference Γ-point phonons with their ground state (34 atoms, 3×3×3 k-mesh, spin-polarised): 2.8 h on 16 vCPUs (AMD EPYC).", "r²SCAN+rVV10 single point with Berry-phase polarisation, 15 runs (34 atoms, 3×3×3 k-mesh, spin-polarised): 2.1 to 12 min each on 16 vCPUs, summing to 83 min.", "r²SCAN+rVV10 single point with Berry-phase polarisation, 6 runs (34 atoms, 3×3×3 k-mesh, spin-polarised): 19 to 26 s each on one H100 GPU, summing to 2.4 min.", "HSE06 single point (34 atoms, 6 k-points, spin-polarised): 70 s on 16 vCPUs (Intel Xeon).", "HSE06 DFPT permittivity and Born charges with their ground state (34 atoms, 6 k-points, spin-polarised): 26 min on 32 vCPUs (AMD EPYC).", "PBEsol+U single point, 2 runs (34 atoms, spin-polarised): 18 s (3×3×3 k-mesh) and 25 s (60 k-points) on 16 vCPUs (Intel Xeon).", "PBEsol+U single point (34 atoms, 60 k-points, spin-polarised): 70 s on 4 vCPUs (Intel Xeon 6975P-C).", "PBEsol+U single point with band energies, 2 runs (34 atoms, 60 k-points, spin-polarised): 82 s (bands at 21 k-points) and 94 s (bands at 40 k-points) on 4 vCPUs (AMD EPYC 9R45).", "PBEsol+U single point with band energies, 2 runs (34 atoms, 60 k-points, spin-polarised): 4 s (bands at 21 k-points) and 4 s (bands at 40 k-points) on one H100 GPU.", "PBEsol+U DFPT permittivity and Born charges with their ground state (34 atoms, 6 k-points, spin-polarised): 6.5 min on 4 vCPUs (AMD EPYC 9R45).", "PBEsol+U DFPT permittivity and Born charges with their ground state (34 atoms, 3×3×3 k-mesh, 4×4×4 k-mesh for the field's response in a reduced basis, spin-polarised): 6.4 min on 32 vCPUs (Intel Xeon).", "PBEsol+U relaxation (34 atoms, 3×3×3 k-mesh, spin-polarised, 6 steps): 4 s on one H100 GPU.", "PBEsol+U DFPT Γ-point phonons, permittivity and Born charges with their ground state (34 atoms, 3×3×3 k-mesh, 4×4×4 k-mesh for the field's response in a reduced basis, spin-polarised): 22 min on 32 vCPUs (AMD EPYC).", "Together these used 96 vCPU-hours and 2.6 min of an H100."]}}